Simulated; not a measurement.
{"formula": "Ca3Ag7Zn2", "space_group": "R-3m", "property": "relaxed structure and formation energy", "method": {"name": "r²SCAN", "program": "dft", "known_error": "On alloys and other crystals with few anions or none in our tests, it missed measured formation enthalpies by 0.05 eV per atom and volumes by 1.5% on average. Its competing phases and elements may have used any of our builds. Put on one zero, their energies agreed within 0.13 meV per atom in nine of ten, but about one magnetic run in fifty ended in another state."}, "notes": ["A learned potential took the relaxation's first steps, and DFT finished it. No distortion of lower symmetry was looked for, except any that an order of spins or orbitals brings, so the crystal may be unstable against one.", "The hull is built from a list of measured and predicted phases of these elements, in the same method. Most of those were relaxed by a learned potential and then loosely by DFT, which in a few left the potential's cell as it was.", "In our tests the cohesive energies of 22 transition metals missed by 0.4 eV per atom on average, and a compound carries its elements' errors in proportion.", "The states at the Fermi level are averaged over about 0.1 eV.", "A label such as Ca1 counts that element's sites, in the structure's order.", "The formation energy is relative to fcc Ca, fcc Ag and hcp Zn.", "Our list of phases has no other structure of this formula, so none was compared."], "structure": {"cell": {"a": 5.669, "c": 26.699}, "sites": [["Ca", "3a", 0, 0, 0], ["Ca", "6c", 0, 0, 0.1414], ["Ag", "3b", 0, 0, 0.5], ["Ag", "18h", 0.1658, 0.8342, 0.2534], ["Zn", "6c", 0, 0, 0.3328]], "relaxed_in": "r²SCAN", "before_relaxation": {"source": "a calculated one from the Alexandria database", "space_group": "R-3m", "cell": {"a": 5.721, "c": 27.092}, "sites": [["Ca", "3a", 0, 0, 0], ["Ca", "6c", 0, 0, 0.1412], ["Ag", "3b", 0, 0, 0.5], ["Ag", "18h", 0.1656, 0.8344, 0.2532], ["Zn", "6c", 0, 0, 0.333]]}}, "values": {"formation_energy_eV_per_atom": -0.234, "energy_above_hull_meV_per_atom": 17, "cohesive_energy_eV_per_atom": 2.67, "band_gap_eV": 0.0, "states_at_fermi_level_per_eV_per_atom": 0.51, "unenhanced_sommerfeld_coefficient_mJ_per_K2_per_mol_of_atoms": 1.2, "density_g_per_cm3": 6.75, "volume_Å3_per_atom": 20.64, "magnetic_order": "none", "dimensions_of_bonding": 3, "is_polar": false, "nearest_neighbours_Å": {"Ag–Zn": 2.67, "Ag–Ag": 2.82, "Ca–Zn": 3.27, "Ca–Ag": 3.28}, "neighbours": {"Ca1": "6 Zn at 3.27 Å, 12 Ag at 3.55 Å and 2 Ca at 3.77 Å", "Ca2": "12 Ag (6 at 3.28, 3 at 3.34 and 3 at 3.41 Å) and 4 Ca (3 at 3.54 and 1 at 3.77 Å)", "Ag1": "6 Ag at 2.84 Å and 6 Ca at 3.34 Å [icosahedron]", "Ag2": "2 Zn at 2.67 and 2.71 Å, 5 Ag (2 at 2.82, 1 at 2.84 and 2 at 2.85 Å) and 5 Ca (2 at 3.28, 1 at 3.41 and 2 at 3.55 Å) [icosahedron]", "Zn": "6 Ag (3 at 2.67 and 3 at 2.71 Å), 3 Ca at 3.27 Å and 3 Zn at 3.27 Å"}, "lowest_mixture_of_other_formulas": [{"formula": "CaAg2", "space_group": "Imma", "share_of_atoms": 0.417, "formation_energy_eV_per_atom": -0.28, "structure_is_from": "the Materials Project"}, {"formula": "CaAg2Zn3", "space_group": "P6/mmm", "share_of_atoms": 0.333, "formation_energy_eV_per_atom": -0.238, "structure_is_from": "Alexandria"}, {"formula": "Ca2Ag7", "space_group": "Cmcm", "share_of_atoms": 0.25, "formation_energy_eV_per_atom": -0.218, "structure_is_from": "the Materials Project"}], "energy_above_that_mixture_meV_per_atom": 17}, "notes_on_the_results": {"notes": ["The relaxed crystal is itself among the listed phases, one from Alexandria.", "No lower state came from starting with parallel or opposed spins. The first, coarse run had moments, which died in the relaxation."]}, "run_times": {"relaxation_and_ground_state": ["The learned potential PET-MAD, first guess at the structure, which DFT may not use (12 atoms): 11 s on 4 vCPUs (AMD EPYC).", "r²SCAN single point, 9 runs (12 atoms): from 11 s (200 k-points, light settings) to 55 s (196 k-points, spin-polarised, light settings) on 4 vCPUs (Intel Xeon), summing to 4.2 min.", "r²SCAN single point, 3 runs (24 atoms, spin-polarised, light settings): from 18 s (98 k-points) to 31 s (100 k-points) on 16 vCPUs (AMD EPYC), summing to 74 s.", "r²SCAN relaxation, 3 runs (12 atoms, 5 steps): from 12 s (392 k-points) to 16 s (196 k-points, spin-polarised) on 16 vCPUs (AMD EPYC), summing to 41 s.", "r²SCAN single point with band energies (12 atoms, 196 k-points, bands at 98 k-points): 10 s on 16 vCPUs (AMD EPYC).", "Together these used 51 vCPU-minutes."]}}